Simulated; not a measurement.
{"formula": "BaCoV2O8", "space_group": "P-3", "property": "relaxed structure and formation energy", "method": {"name": "r²SCAN+U (U = 2.3 eV on Co and 1 eV on V)", "program": "dft", "known_error": "On oxides and halides with a U in our tests, it missed measured formation enthalpies by 0.03 eV per atom and volumes by 1% on average. Its competing phases and elements may have used any of our builds. Put on one zero, their energies agreed within 0.13 meV per atom in nine of ten, but about one magnetic run in fifty ended in another state."}, "notes": ["A learned potential took the relaxation's first steps, and DFT finished it. No distortion of lower symmetry was looked for, except any that an order of spins or orbitals brings, so the crystal may be unstable against one.", "The hull is built from a list of measured and predicted phases of these elements, in the same method. Most of those were relaxed by a learned potential and then loosely by DFT, which in a few left the potential's cell as it was.", "The energies of the metals with a U, and of O₂, F₂ and Cl₂, each have a shift that is fitted to measured formation enthalpies.", "A label such as O1 counts that element's sites, in the structure's order.", "The formation energy is relative to bcc Ba, Co's fitted energy, V's fitted energy and O₂'s fitted energy.", "Our list of phases has no other structure of this formula, so none was compared.", "In our tests on oxides, the gap in r²SCAN with a U missed measured ones by 0.5 eV on average, and was about as often too wide as too narrow.", "r²SCAN+U can choose the wrong magnetic order, or give one to a crystal that really has none."], "caution": "Some of these results are doubtful; see the notes after them.", "structure": {"cell": {"a": 5.106, "c": 7.211}, "sites": [["Ba", "1a", 0, 0, 0], ["Co", "1b", 0, 0, 0.5], ["V", "2d", "1/3", "2/3", 0.2891], ["O", "2d", "1/3", "2/3", 0.0595], ["O", "6g", 0.0417, 0.31, 0.3477]], "relaxed_in": "r²SCAN+U (U = 2.3 eV on Co and 1 eV on V)", "before_relaxation": {"source": "a calculated one from the Alexandria database", "space_group": "P-3", "cell": {"a": 5.206, "c": 7.322}, "sites": [["Ba", "1a", 0, 0, 0], ["Co", "1b", 0, 0, 0.5], ["V", "2d", "1/3", "2/3", 0.291], ["O", "2d", "1/3", "2/3", 0.0602], ["O", "6g", 0.0447, 0.308, 0.348]]}}, "values": {"formation_energy_eV_per_atom": -2.207, "energy_above_hull_meV_per_atom": 83, "band_gap_eV": 1.66, "gap_is_direct": false, "least_direct_gap_eV": 1.69, "density_g_per_cm3": 4.35, "volume_Å3_per_atom": 13.57, "magnetic_order": "ferromagnetic", "kind_of_order_is_decided_in_this_method": false, "net_moment_μB_per_formula_unit": 1.0, "dimensions_of_bonding": 3, "is_polar": false, "nearest_neighbours_Å": {"V–O": 1.66, "Co–O": 1.85, "Ba–O": 2.92}, "neighbours": {"Ba": "12 O (6 at 2.92 and 6 at 2.98 Å) [distorted BaO₁₂ cuboctahedron]", "Co": "6 O at 1.85 Å [CoO₆ octahedron]", "V": "4 O (1 at 1.66 and 3 at 1.73 Å) [VO₄ tetrahedron, angles 104 to 114°]", "O1": "1 V at 1.66 Å and 3 Ba at 2.98 Å", "O2": "1 V at 1.73 Å, 1 Co at 1.85 Å (V–O–Co 136°) and 1 Ba at 2.92 Å"}, "shortest_distances_of_other_pairs_Å": {"Co–V": 3.32, "Ba–Co": 3.61, "Ba–V": 3.61}, "lowest_mixture_of_other_formulas": [{"formula": "BaV2O6", "space_group": "C222", "share_of_atoms": 0.75, "formation_energy_eV_per_atom": -2.714, "structure_is_from": "the Materials Project"}, {"formula": "Co3O4", "space_group": "Fd-3m", "share_of_atoms": 0.194, "formation_energy_eV_per_atom": -1.309, "structure_is_from": "the Materials Project"}, {"formula": "O2", "share_of_atoms": 0.056}], "energy_above_that_mixture_meV_per_atom": 83}, "notes_on_the_results": {"notes": ["Another state ties with parallel spins, which are shown by convention.", "The lowest orders that were compared lie within 1 meV per magnetic atom of each other, so in this method the crystal would order only below about 10 K, if at all, unless other pairs of spins couple more strongly.", "Through its 12 O, Ba shares faces with 2 Co, and edges with 6 Ba and 6 V. Through its 6 O, Co shares faces with 2 Ba, and corners with 6 V. Through its 4 O, V shares edges with 3 Ba, and corners with 3 Co.", "The magnetic order is undecided, since the lowest states are too close to rank with confidence.", "Occupations of the d shells' natural orbitals, out of 1 for each spin, with U = 2.3 eV on Co and 1 eV on V: Co, majority 0.99 × 3, 0.52 × 2 and minority 0.99 × 2, 0.40 × 2, 0.22; V, 0.36, 0.35 × 2, 0.29 × 2 in both spins.", "The electrons with a U may settle in several states, and this is the lowest that a search found in this cell.", "The band gap is indirect, from L to M. Both edges of the gap belong to the minority spin. The least direct gap within one spin lies at L."]}, "run_times": {"relaxation_and_ground_state": ["The learned potential PET-OMat, first guess at the structure, which DFT may not use (12 atoms): 12 s on 4 vCPUs (Intel Xeon).", "r²SCAN+U single point, 7 runs (12 atoms, 72 k-points, spin-polarised): 13 to 31 s each on 4 vCPUs (AMD EPYC), summing to 3.1 min.", "r²SCAN+U single point (12 atoms, 288 k-points, spin-polarised): 15 s on 16 vCPUs (AMD EPYC).", "r²SCAN+U relaxation (12 atoms, 150 k-points, spin-polarised, 8 steps): 18 s on 16 vCPUs (AMD EPYC).", "r²SCAN+U single point (12 atoms, 72 k-points, spin-polarised): 23 s on 4 vCPUs (AMD EPYC).", "r²SCAN+U search for the lowest filling of the orbitals, 2 runs (12 atoms, 18 k-points, spin-polarised, light settings): 9 s to 2.8 min each on 4 vCPUs (AMD EPYC).", "r²SCAN+U single point, 8 runs: from 7 s (12 atoms, 72 k-points, light settings) to 19 s (24 atoms, 36 k-points, spin-polarised, light settings) on 4 vCPUs (AMD EPYC), summing to 95 s.", "r²SCAN+U single point, 8 runs (spin-polarised): from 8 s (12 atoms, 294 k-points) to 20 s (24 atoms, 144 k-points) on 16 vCPUs (AMD EPYC), summing to 1.8 min.", "r²SCAN+U relaxation, 2 runs (12 atoms, spin-polarised, 8 steps): 14 s (72 k-points) and 20 s (150 k-points) on 16 vCPUs (AMD EPYC).", "r²SCAN+U single point with band energies, 2 runs (12 atoms, 288 k-points, spin-polarised): 12 s (bands at 21 k-points) and 14 s (bands at 69 k-points) on 16 vCPUs (AMD EPYC).", "Together these used 86 vCPU-minutes."]}}